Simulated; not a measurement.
{"formula": "KMnICl2", "space_group": "P2_1/m", "property": "refractive index and optical absorption", "method": {"name": "r²SCAN+U+rVV10 by independent particles, moved to HSE06's gap, without excitons, local fields, phonons or spin–orbit coupling", "program": "dft", "known_error": "We have no test on magnets, and in our tests on 54 other crystals with direct gaps over 1.2 eV, it missed the refractive index measured below the gap by 3% on average."}, "notes": ["In a magnet one shift for all transitions is crude, and those within an ion's own shell, which colour many such crystals, are missing. If p, d or f levels of I form a band edge, spin–orbit coupling mixes them, which can shrink the spread between polarisations.", "Spin–orbit coupling, which is left out, narrows the band gap by an estimated 0.17 eV, and may move the onsets by as much.", "The onsets share the error of HSE06's gap. We have no test on such salts of divalent manganese, and in our tests on ten ionic halides without moments, to which it gave 4 to 6 eV, HSE06 was 1.1 to 2.6 eV narrower than the measured band gap.", "The remaining notes are on the crystal's structure and ground state.", "In our tests on five chlorides and bromides, the gap in r²SCAN with a U was up to 1.5 eV too narrow.", "With spin–orbit coupling a gap in r²SCAN+U+rVV10 is usually too narrow, so it needn't be nearer the real one than the gap without.", "r²SCAN+U+rVV10 can choose the wrong magnetic order, or give one to a crystal that really has none."], "caution": "The crystal's structure or ground state is in some doubt; see the notes after the results.", "values": {"refractive_index_at_long_wavelengths": 1.75, "electronic_permittivity": 3.08, "refractive_index_at_589_nm": 1.79, "refractive_index_at_589_nm_by_polarisation": {"nearly perpendicular to the ab plane": 1.76, "at 3° from b": 1.77, "at 4° from a": 1.83}, "birefringence_at_long_wavelengths": 0.062, "birefringence_at_589_nm": 0.071, "abbe_number": 31, "onset_of_direct_absorption_at_1_per_μm_eV": 5.11, "onset_above_band_gap_eV": 0.05, "onset_of_direct_absorption_at_10_per_μm_eV": 5.39, "direct_absorption_at_589_nm_per_μm": 0, "efficiency_of_an_ideal_solar_cell_0.5_μm_thick_by_direct_absorption_percent": 0.0}, "structure": {"cell": {"a": 8.385, "b": 5.226, "c": 7.27, "beta": 92.74}, "sites": [["K", "2e", 0.1619, 0.25, 0.276], ["Mn", "2e", 0.4495, 0.25, 0.8071], ["I", "2e", 0.1248, 0.25, 0.7694], ["Cl", "2e", 0.5256, 0.25, 0.139], ["Cl", "2e", 0.6602, 0.25, 0.609]], "relaxed_in": "r²SCAN+U+rVV10 (U = 1.7 eV on Mn)", "starting_structure": "a calculated one from the Alexandria database"}, "ground_state": {"method": "r²SCAN+U+rVV10", "program": "dft", "energy_above_hull_meV_per_atom": 62, "magnetic_order": "antiferromagnetic"}, "notes_on_the_results": {"notes": ["Every transition is moved up by 0.69 eV, which makes the least direct gap 5.07 eV, as in HSE06. That is also its band gap.", "The transition across r²SCAN+U+rVV10's least direct gap is allowed: its Kane energy 2|p|²/m is 1.01 eV, as a mean over polarisations. Another strong transition lies only 0.13 eV higher, and isn't counted.", "Some polarisation reaches 1 per μm at 5.08 eV, and at 5.20 eV all of them do, a spread of 0.12 eV. The first polarisation lies at 40° from c and the last at 42° from a, 85° apart.", "Up to 12 eV, the mean ε₂, smoothed by 0.1 eV, has peaks of 4.3 at 8.2 eV and 4.3 at 9.3 eV.", "The remaining notes are on the crystal's structure and ground state.", "The crystal's relaxation moved far from the starting structure."]}, "run_times": {"this_property": ["HSE06 single point with band energies (20 atoms, 12 k-points, bands at 4 k-points, spin-polarised): 58 s on 32 vCPUs (Intel Xeon).", "r²SCAN+U+rVV10 single point with independent-particle optics (20 atoms, 72 k-points, 36-point k-mesh for the optics, 240 bands, k·p interpolation between the k-points, spin-polarised): 3.1 min on 16 vCPUs (Intel Xeon).", "r²SCAN+U+rVV10 single point with independent-particle optics (20 atoms, 72 k-points, 1 k-point for the optics, 73 empty bands, spin-polarised): 2.5 min on 16 vCPUs (Intel Xeon).", "Together these used 2.0 vCPU-hours."]}}